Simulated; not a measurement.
{"what": "The least recoil energy that knocks F off a surface, as in sputtering and in the ion step of plasma atomic layer etching", "surface": "a rearranged form of amorphous SiO₂ with F", "kick": "It's given to the F atom, along the outward normal.", "series": "Other records change the material, its ending, the modifier, its coverage, the kicked atoms or the angle.", "method": "Born–Oppenheimer molecular dynamics in plane-wave PAW DFT, with r²SCAN in VASP, a cutoff of 400 eV and no dipole correction. It has Γ alone, Gaussian smearing of 0.08 eV, whose free energy it follows, and the PAW files F, H, O and Si.", "search": "The kicked atoms are given one common velocity, and the rest start still, at 0 K. Velocity Verlet moves them on VASP's forces, with no thermostat and a time step that keeps each move under about 0.1 Å. As bonds stretch, the electrons are solved again from spin-polarised starts, and a lower state is taken. A trial near the threshold then goes back to about where that state became the lower. The energy that it still gains is added to the outward motion of the kicked atoms and their ligands. A trial ends once the leading atom has turned back, or has come clear, with whatever it carries, by 2.5 Å more than the covalent radii's sum and at least 4 Å, or by 0.8 Å less once it's over the whole slab and pulled by under 0.2 eV/Å. One that does neither in 1.6 ps or 700 steps, or that nears the slab's next image, counts as not leaving. One that is clear counts as leaving if it has energy to spare. That is its kinetic energy along the normal, less the binding that remains and the numerical drift of the total energy, of which a hot molecule, or one with atoms that weren't kicked, is charged only its rise's share. The binding comes from the slab and the fragment calculated apart, each neutral and as it stands. Kicks are tried until one that takes it off and one that doesn't lie within 6%. That assumes that a stronger kick never does less, which can fail where the atom runs into others or can take them with it. Where that seemed likely, a weaker kick was tried too.", "limits": "This is one site and one direction, and counts only the first flight. What leaves is taken to be neutral, and the electrons stay in their lowest state that was found. Their total spin is free to change, which a real flight may be too quick for, and would then cost more. There are no vibrations, which would spread the threshold, and no spin–orbit coupling, which would lower it for a heavy open-shell atom. It isn't the ion energy at which sputtering begins, since an ion passes on only part of its energy, and that has to be turned outwards.", "check_against_measurements": "Three thresholds in r²SCAN were checked against electron-beam damage. A threshold's largest part is the energy to free an atom, which was checked by 24 elements' cohesive energies, without zero-point or spin–orbit terms. In r²SCAN those are a mean of 0.36 eV (6%) off, and the differences between elements 0.51 eV (25%), of which 94% have the right sign. The three thresholds meet the marks that were set beforehand, and those differences miss theirs, of 20%. Neither check has a surface of this sort, so it's unchecked.", "slab": "F₆H₆O₅₄Si₂₉, over 145 Å². The slab was cut from a glass that the learned potential PET-MAD-S 1.6 quenched from the melt, and that r²SCAN+rVV10 relaxed to zero stress. Its lower part is held, and the cut bonds there are capped with H or OH. That potential chose which silanols to condense, and annealed the top, and r²SCAN+rVV10 then chose among several forms. F took the place of every silanol's OH, and one Si bears two. This is one patch of 1.5 nm² of one glass, whose sites differ from each other and from other patches'. It has strained small rings, and hollows about 5 Å deep. Its highest filled level lies at its back. All that, and any count in its name, describes the surface as it was first made. A further search with nothing added, on learned potentials and then in DFT, found a rearranged form, which is the start here. Its energy against the first, in eV a cell, is -1.61 in r²SCAN+rVV10, -1.81 in RPBE and -1.60 in rev-vdW-DF2. Back bonds broken: 3 Si–O. New ones: 3 Si–O. A real surface needn't have this form. Its lattice is r²SCAN+rVV10's, from our DFT code. Its free atoms were relaxed in r²SCAN in VASP, to a largest force of 0.04 eV/Å.", "threshold_in_r²SCAN": {"eV": 8.57, "between_eV": [8.285, 8.741], "found": "where the spare energy vanishes, by interpolation", "the_F_leaves_just_above_it_as": "F", "ratio_to_the_frozen_removal_energy": 1.21}, "the_kicked_atoms": {"about": "In r²SCAN, before the kick. Bonds are judged by distance, up to 1.25 times the covalent radii's sum, but none is counted between a compound's cations, and only one for an H on a non-metal. Bader's charges scatter by about 0.1 e between like atoms.", "kicked_mass_Da": 19.0, "depth_of_the_F_under_the_highest_atom_Å": 0.0, "bonds_to_the_rest_Å": {"F–Si": [1.57]}, "Bader_charges_e": {"the_kicked_F": -0.83, "mean_of_the_atoms_that_hold_it": {"Si": 3.25}}, "the_slab's_gap_on_these_k_points_eV": 6.54}, "frozen_removal_energy": {"about": "The energy to take the kicked atoms far away with every atom frozen, theirs and the slab's, as single points on the r²SCAN structure. The slab and the free atoms are each neutral, and each the lowest that a few starting spins led to. The other methods start from r²SCAN's electronic states, and only rVV10 has long-range dispersion. Nothing relaxes, so it's more than a desorption energy.", "eV": {"r²SCAN": 7.08, "r²SCAN+rVV10": 7.12, "PBEsol": 7.4, "RPBE": 6.75, "HSE06": 6.95}, "the_methods": "agree that it costs energy", "spread_eV": 0.65, "spread_%_of_r²SCAN's": 9.1, "moments_in_r²SCAN_μB": {"free F": 1, "the slab that is left": 1.0}}, "trials_in_r²SCAN": [{"kick_eV": 8.285, "outcome": "F comes clear, but would fall back", "after_fs": 87, "steps_calculated": 48, "highest_rise_Å": 3.16, "kinetic_energy_along_the_normal_eV": 0.22, "binding_that_remains_eV": 0.51, "spare_eV": -0.36, "gained_by_changes_of_spin_state_eV": 0.01, "drift_of_the_total_energy_%_of_the_kick": 0.8}, {"kick_eV": 8.741, "outcome": "F leaves", "after_fs": 67, "steps_calculated": 44, "highest_rise_Å": 3.18, "kinetic_energy_along_the_normal_eV": 0.8, "binding_that_remains_eV": 0.54, "spare_eV": 0.21, "gained_by_changes_of_spin_state_eV": 0.01, "drift_of_the_total_energy_%_of_the_kick": 0.7}, {"kick_eV": 10.21, "outcome": "F leaves", "after_fs": 49, "steps_calculated": 37, "highest_rise_Å": 3.22, "kinetic_energy_along_the_normal_eV": 2.5, "binding_that_remains_eV": 0.37, "spare_eV": 2.07, "gained_by_changes_of_spin_state_eV": 0.21, "drift_of_the_total_energy_%_of_the_kick": 0.6}], "the_slowest_flight_that_left": {"about": "In r²SCAN, after the kick of 8.741 eV. The rise, the kinetic energy and the pull are along the normal, for the centre of mass of the kicked atoms with any ligands that hung on them, less any that have broken away. Their moment is that within the PAW spheres, which hold only part of it.", "columns": ["fs", "rise_Å", "kinetic_energy_eV", "the_cell's_potential_energy_eV", "pull_back_eV_per_Å", "moment_μB"], "rows": [[5.93, 0.54, 6.92, 1.75, 4.86, 0.0], [12.92, 1.06, 4.46, 3.87, 4.23, 0.0], [21.68, 1.58, 2.58, 5.56, 2.85, 0.3], [32.79, 2.07, 1.55, 6.53, 1.42, 0.55], [46.16, 2.55, 1.07, 6.9, 0.66, 0.61], [61.28, 3.02, 0.85, 7.22, 0.33, 0.6]], "hardest_pull_eV_per_Å": 4.9, "at_a_rise_of_Å": 0.62, "as_F_comes_clear": {"angle_from_the_normal_deg": 31, "kinetic_energy_of_its_sideways_motion_eV": 0.28, "kinetic_energy_of_the_slab_eV": 0.43, "largest_move_of_an_atom_of_the_slab_Å": 0.51}}, "least_energy_of_a_particle_that_could_give_the_kick": {"about": "By the kinematics of one elastic head-on collision, from the r²SCAN threshold. They hold only for one direct hit from behind the atom, as by an electron that has crossed a thin foil, and aren't thresholds for a plasma's ions.", "an_ion_eV": {"He": 14.9, "Ne": 8.58, "Ar": 9.81, "Kr": 14.2, "Xe": 19.4}, "an_electron_keV": 69.5}, "tests_of_the_method": {"The frozen removal energy in r²SCAN on a shifted 2×2 mesh": {"eV": 7.08, "difference_eV": 0.0, "difference_%": 0.0}}, "structure": {"about": "In Å, with atoms counted from 0.", "cell": [[12.048, 0.0, 0.0], [-0.184, 12.041, 0.0], [0.0, 0.0, 24.7]], "symbols": ["O", "Si", "Si", "Si", "O", "Si", "O", "O", "O", "O", "O", "O", "O", "O", "O", "O", "Si", "Si", "Si", "Si", "Si", "O", "O", "O", "O", "O", "H", "H", "O", "O", "H", "H", "H", "H", "Si", "Si", "O", "O", "O", "O", "O", "Si", "O", "O", "Si", "O", "O", "O", "Si", "O", "Si", "O", "Si", "Si", "Si", "Si", "O", "O", "O", "Si", "O", "O", "O", "O", "Si", "O", "O", "O", "O", "O", "O", "O", "O", "Si", "O", "Si", "O", "Si", "Si", "Si", "Si", "O", "O", "O", "F", "O", "F", "F", "Si", "Si", "O", "O", "F", "F", "F"], "positions": [[8.161, 3.645, 3.092], [6.606, 3.958, 3.436], [6.571, 8.685, 3.449], [0.771, 0.764, 3.654], [7.192, 10.182, 3.744], [9.444, 3.98, 4.027], [5.076, 8.57, 4.086], [7.549, 7.546, 4.092], [5.941, 2.668, 4.148], [2.237, 0.405, 4.21], [6.488, 5.182, 4.481], [9.145, 0.083, 4.704], [11.695, 0.874, 4.784], [9.067, 5.368, 4.81], [3.884, 10.753, 4.875], [9.703, 2.679, 4.951], [7.654, 6.183, 4.968], [7.948, 10.878, 5.0], [10.2, 1.178, 5.301], [4.285, 9.267, 5.312], [3.326, 0.06, 5.346], [8.806, 9.659, 5.647], [2.968, 8.441, 5.835], [6.863, 11.426, 6.101], [5.329, 9.28, 6.562], [2.308, 11.819, 6.685], [5.891, 4.253, 2.189], [6.495, 8.504, 2.0], [0.771, 2.226, 2.933], [0.269, 11.59, 2.618], [10.634, 4.226, 3.212], [2.94, 4.14, 3.884], [1.397, 2.37, 2.221], [11.44, 11.547, 2.236], [2.825, 4.303, 5.306], [5.243, 2.579, 5.617], [4.429, 1.192, 5.64], [2.623, 5.863, 5.619], [4.22, 3.782, 5.934], [1.6, 3.469, 5.967], [7.493, 6.422, 6.542], [2.891, 7.051, 6.657], [6.341, 2.725, 6.787], [10.255, 1.121, 6.925], [9.217, 9.654, 7.24], [4.375, 6.902, 7.329], [10.656, 10.292, 7.605], [11.473, 3.381, 7.422], [1.036, 3.305, 7.477], [9.207, 8.114, 7.678], [6.967, 11.531, 7.708], [8.822, 3.254, 7.591], [5.217, 8.209, 7.833], [7.999, 7.067, 7.921], [10.223, 2.47, 7.848], [7.419, 2.533, 7.948], [1.69, 7.07, 7.745], [7.725, 0.946, 8.079], [8.07, 10.42, 8.118], [2.079, 0.369, 8.142], [1.563, 1.901, 8.059], [0.675, 11.526, 8.739], [6.655, 7.805, 8.456], [1.51, 4.54, 8.412], [11.325, 10.768, 9.015], [5.561, 11.367, 8.481], [4.325, 8.819, 9.029], [8.701, 6.03, 8.944], [3.204, 12.405, 9.103], [6.953, 2.975, 9.435], [-0.42, 9.457, 9.917], [10.335, 2.117, 9.414], [10.241, 11.632, 9.856], [4.192, 9.124, 10.603], [11.452, 6.15, 8.806], [4.619, 11.9, 9.705], [10.129, 7.413, 10.699], [9.891, 0.982, 10.473], [10.118, 6.12, 9.735], [6.928, 1.924, 10.681], [1.767, 7.4, 11.524], [4.32, 10.718, 10.767], [5.617, 0.998, 10.505], [8.3, 1.051, 10.777], [6.775, 2.749, 12.01], [2.791, 8.589, 11.168], [10.179, 4.815, 10.623], [10.634, 1.226, 11.841], [1.027, 6.038, 8.81], [11.102, 8.605, 11.182], [0.343, 8.019, 11.952], [1.589, 6.388, 10.282], [10.286, 9.51, 12.176], [5.361, 8.419, 11.395], [2.326, 6.588, 12.748]], "held_atoms": [0, 1, 2, 3, 4, 5, 6, 7, 8, 9, 10, 11, 12, 13, 14, 15, 16, 17, 18, 19, 20, 21, 22, 23, 24, 25, 26, 27, 28, 29, 30, 31, 32, 33], "kicked_atoms": [94], "direction_of_the_kick": [0, 0, 1], "moves_of_over_0.2_Å_by_the_end_of_the_trial_at_8.741_eV": {"O 56": [0.15, -0.02, 0.25], "O 74": [0.13, 0.04, 0.21], "Si 80": [-0.03, -0.04, 0.2], "O 85": [0.21, -0.22, 0.41], "Si 88": [0.1, -0.04, 0.21], "O 91": [0.03, -0.15, 0.27], "F 94": [-0.52, 0.8, 3.18]}}, "run_times": ["r²SCAN relaxation in VASP (95 atoms): 824 s on 16 vCPUs (Intel Xeon).", "single point in VASP (r²SCAN), 7 runs (94 to 95 atoms): 95 to 836 s each on 16 vCPUs (AMD EPYC, Intel Xeon).", "single points of a free atom or molecule in VASP, in several spin states (r²SCAN) (1 atoms): 45 s on 16 vCPUs (AMD EPYC).", "a leg of a r²SCAN trajectory in VASP, 7 runs (95 atoms): 1,406 to 4,782 s each on 16 vCPUs (AMD EPYC).", "single points in VASP (r²SCAN, r²SCAN+rVV10, PBEsol, RPBE), 2 runs (94 to 95 atoms): 312 to 478 s each on 16 vCPUs (AMD EPYC).", "single points of a free atom or molecule in VASP, in several spin states (r²SCAN, r²SCAN+rVV10, PBEsol, RPBE) (1 atoms): 59 s on 16 vCPUs (AMD EPYC).", "r²SCAN single point in VASP, with Bader's charges by critic2 (95 atoms): 151 s on 16 vCPUs (AMD EPYC).", "single points in VASP (r²SCAN, HSE06), 2 runs (94 to 95 atoms): 458 to 633 s each on 16 vCPUs (AMD EPYC).", "single points of a free atom or molecule in VASP, in several spin states (r²SCAN, HSE06) (1 atoms): 47 s on 16 vCPUs (AMD EPYC)."]}